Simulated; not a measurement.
{"formula": "LaPdF6", "space_group": "Fm-3m", "property": "magnetic ground state among collinear orders", "method": {"name": "r²SCAN", "program": "dft", "known_error": "On insulators without a U in our tests, it told rightly whether a magnet has a net moment or is an antiferromagnet in 124 of 135, missed measured ordered moments by 0.4 μB on average, and gave an order to 9 of 22 that really have none. Its competing phases and elements may have used any of our builds. Put on one zero, their energies agreed within 0.13 meV per atom in nine of ten, but about one magnetic run in fifty ended in another state."}, "notes": ["The moments are spins alone, and a site's is that within a sphere whose radius is about 0.4 of its atom's shortest bond."], "caution": "Some of these results are doubtful; see the notes after them.", "structure": {"cell": {"a": 8.683}, "sites": [["La", "4a", 0, 0, 0], ["Pd", "4b", 0.5, 0.5, 0.5], ["F", "24e", 0.2674, 0, 0]], "relaxed_in": "r²SCAN", "starting_structure": "a calculated one from the Alexandria database"}, "values": {"magnetic_order": "antiferromagnetic", "kind_of_order_is_decided_in_this_method": false, "net_moment_μB_per_formula_unit": 0.0, "site_moments_μB": {"Pd": [0.63, -0.63], "F": [0.07, -0.07, 0.01, -0.01]}, "list_of_orders_from_another_structure_or_filling": [{"order": "the ground state's order (spins opposed in half of the Pd–Pd pairs at 6.12 Å)", "energy_meV_per_magnetic_atom": -0.6}, {"order": "parallel spins", "energy_meV_per_magnetic_atom": 0}, {"order": "spins opposed in all of the Pd–Pd pairs at 6.12 Å", "energy_meV_per_magnetic_atom": 0.7}]}, "ground_state": {"method": "r²SCAN", "program": "dft", "energy_above_hull_meV_per_atom": 149}, "notes_on_the_results": {"notes": ["By their coarse meshes of k-points, the list's energies can be several meV off.", "The runs in the list of orders had another structure, spin state or filling of the orbitals than the ground state, so their energies don't measure the coupling of its spins.", "The magnetic order is undecided, since the lowest states are too close to rank with confidence. One of them has a net moment of 1.0 μB per formula unit, and the values are for another. Spins are opposed in 2/3 of the Pd–Pd pairs at 6.14 Å and in none at 8.68 Å. The spins form alternating (100) layers, 4.3 Å apart. With its spins parallel, the net moment is 1.00 μB per formula unit, which counts the spin outside the spheres too.", "This is the lowest state found from 12 collinear starts. The list's distances and energies, per Pd, are from rougher runs with fewer k-points, on one structure close to the final one. With the two compared states relaxed and with the full k-points, this state lies 0.6 meV per Pd below parallel spins. In the rougher runs, an opposed order at +0.7 meV per Pd has a gap in r²SCAN that is 0.06 eV wider than parallel spins'.", "Parallel spins gain 133 meV per Pd on leaving the crystal's symmetry, under which the electrons share a degenerate level's orbitals equally. That comes from filling some of those orbitals rather than others, together with the distortion, and mostly from the filling if the atoms hardly move. The comparison of the orders allows for it.", "A distortion to a lower symmetry strains the crystal by up to 1.1% and shifts atoms by up to 0.08 Å, which is averaged out in the structure that is given. Before that averaging, Pd has 6 F (2 at 1.92 and 4 at 2.07 Å).", "Without a U, the gap in r²SCAN of a compound with moments on an open d shell can be several times too narrow."]}}